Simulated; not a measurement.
{"formula": "La4COS2", "space_group": "P2/m", "property": "relaxed structure and formation energy", "method": {"name": "r²SCAN", "program": "dft", "known_error": "On compounds other than oxides and halides in our tests, it missed measured formation enthalpies by 0.06 eV per atom and volumes by 1.6% on average. Its competing phases and elements may have used any of our builds. Put on one zero, their energies agreed within 0.13 meV per atom in nine of ten, but about one magnetic run in fifty ended in another state."}, "notes": ["A learned potential took the relaxation's first steps, and DFT finished it. No distortion of lower symmetry was looked for, except any that an order of spins or orbitals brings, so the crystal may be unstable against one.", "The hull is built from a list of measured and predicted phases of these elements, in the same method. Most of those were relaxed by a learned potential and then loosely by DFT, which in a few left the potential's cell as it was.", "The states at the Fermi level are averaged over about 0.1 eV.", "A label such as La1 counts that element's sites, in the structure's order.", "Our list of phases has no other structure of this formula, so none was compared."], "structure": {"cell": {"a": 6.759, "b": 3.946, "c": 7.046, "beta": 108.63}, "sites": [["La", "2m", 0.2556, 0, 0.7827], ["La", "2n", 0.239, 0.5, 0.2166], ["C", "1a", 0, 0, 0], ["O", "1e", 0.5, 0.5, 0], ["S", "1f", 0, 0.5, 0.5], ["S", "1g", 0.5, 0, 0.5]], "relaxed_in": "r²SCAN", "before_relaxation": {"source": "a calculated one from the Alexandria database", "space_group": "P2/m", "cell": {"a": 6.756, "b": 3.945, "c": 7.044, "beta": 108.73}, "sites": [["La", "2m", 0.2549, 0, 0.7818], ["La", "2n", 0.2392, 0.5, 0.2168], ["C", "1a", 0, 0, 0], ["O", "1e", 0.5, 0.5, 0], ["S", "1f", 0, 0.5, 0.5], ["S", "1g", 0.5, 0, 0.5]]}}, "values": {"formation_energy_eV_per_atom": -2.036, "energy_above_hull_meV_per_atom": 44, "cohesive_energy_eV_per_atom": 6.05, "band_gap_eV": 0.0, "states_at_fermi_level_per_eV_per_atom": 0.39, "unenhanced_sommerfeld_coefficient_mJ_per_K2_per_mol_of_atoms": 0.92, "density_g_per_cm3": 6.04, "volume_Å3_per_atom": 22.26, "magnetic_order": "none", "dimensions_of_bonding": 3, "is_polar": false, "nearest_neighbours_Å": {"La–C": 2.65, "La–O": 2.68, "La–S": 2.94}, "neighbours": {"La1": "1 C at 2.65 Å, 2 O at 2.71 Å and 3 S (2 at 2.94 and 1 at 2.97 Å) [LaCO₂S₃ octahedron, angles 83 to 94°]", "La2": "1 O at 2.68 Å, 2 C at 2.69 Å and 3 S (1 at 2.94 and 2 at 2.96 Å) [LaOC₂S₃ octahedron, angles 83 to 94°]", "C": "6 La (2 at 2.65 and 4 at 2.69 Å)", "O": "6 La (2 at 2.68 and 4 at 2.71 Å)", "S1": "6 La at 2.94 Å", "S2": "6 La (4 at 2.96 and 2 at 2.97 Å)"}, "shortest_distances_of_other_pairs_Å": {"La–La": 3.67}, "lowest_mixture_of_other_formulas": [{"formula": "La6CS5", "space_group": "C2/m", "share_of_atoms": 0.429, "formation_energy_eV_per_atom": -2.09, "structure_is_from": "Alexandria"}, {"formula": "La2O2S", "space_group": "P-3m1", "share_of_atoms": 0.312, "formation_energy_eV_per_atom": -3.46, "structure_is_from": "the Materials Project"}, {"formula": "La2C", "space_group": "R-3m", "share_of_atoms": 0.214, "formation_energy_eV_per_atom": -0.223, "structure_is_by_analogy": true}, {"formula": "La2C2S", "space_group": "C2/m", "share_of_atoms": 0.045, "formation_energy_eV_per_atom": -1.233, "structure_is_from": "our own calculations"}], "energy_above_that_mixture_meV_per_atom": 44}, "notes_on_the_results": {"notes": ["Through its 1 C, 2 O and 3 S, La1 shares edges with 12 La, and corners with 6 La (La–C/O/S–La 180°). Through its 2 C, 1 O and 3 S, La2 shares edges with 12 La, and corners with 6 La (La–O/C/S–La 180°).", "The formation energy is relative to double hcp La, graphite, O₂ molecules and orthorhombic S₈.", "No lower state came from starting with parallel spins. The first, coarse run had moments, which died in the relaxation."]}, "run_times": {"relaxation_and_ground_state": ["The learned potential PET-MAD, first guess at the structure, which DFT may not use (8 atoms): 11 s on 4 vCPUs (Intel Xeon).", "r²SCAN single point, 4 runs (8 atoms): from 10 s (200 k-points, light settings) to 22 s (200 k-points, spin-polarised, light settings) on 4 vCPUs (AMD EPYC), summing to 63 s.", "r²SCAN single point (8 atoms, 490 k-points): 12 s on 16 vCPUs (AMD EPYC).", "r²SCAN relaxation, 2 runs (8 atoms, 240 k-points, spin-polarised, 5 steps): 16 to 18 s each on 16 vCPUs (AMD EPYC).", "r²SCAN single point with band energies (8 atoms, 250 k-points, bands at 354 k-points): 14 s on 16 vCPUs (AMD EPYC).", "Together these used 21 vCPU-minutes."]}}